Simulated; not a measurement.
{"formula": "NbVMoO6", "space_group": "C2/c", "property": "band gap", "method": {"name": "HSE06, without phonons or spin–orbit coupling", "program": "dft", "known_error": "In our tests on 44 magnetic insulators of 3d metals, HSE06 missed the measured gap, mostly an edge of absorption, by 0.7 eV on average, and was usually too wide."}, "notes": ["The least direct gap is taken within one spin.", "An atomic sphere holds only a third to three quarters of a 4d or 5d ion's spin.", "Coordinates of k are in the reciprocal axes of the conventional cell.", "The remaining notes are on the crystal's structure and ground state.", "The gap in r²SCAN+U may be too narrow, but a U on Mo or W can also open a gap in a crystal that is really a metal.", "r²SCAN+U can choose the wrong magnetic order, or give one to a crystal that really has none.", "With a U, an order of the d orbitals can distort a crystal far more than it really does."], "caution": "Some of these results are doubtful; see the notes after them.", "values": {"band_gap_eV": 0.82, "gap_type": "indirect", "valence_top_at": "zone-boundary point k = (0, 1, 0)", "conduction_bottom_at": "Γ", "least_direct_gap_eV": 1.13, "least_direct_gap_at": "zone-boundary point k = (0, 1, 0)", "sizes_of_the_largest_moments_within_atomic_spheres_μB": {"V": 1.5, "Mo": 1.16}}, "structure": {"cell": {"a": 5.078, "b": 8.718, "c": 8.995, "beta": 91.25}, "sites": [["Nb", "4e", 0, 0.3391, 0.25], ["V", "4e", 0, 0.6665, 0.25], ["Mo", "4a", 0, 0, 0], ["O", "8f", 0.1622, 0.4963, 0.1296], ["O", "8f", 0.1638, 0.1646, 0.1331], ["O", "8f", 0.1647, 0.1667, 0.6292]], "relaxed_in": "r²SCAN+U (U = 1 eV on V and 2.7 eV on Mo)", "starting_structure": "a calculated one from the Alexandria database"}, "ground_state": {"method": "r²SCAN+U", "program": "dft", "energy_above_hull_meV_per_atom": 69, "band_gap_eV": 0.21, "magnetic_order": "ferromagnetic"}, "notes_on_the_results": {"notes": ["Both edges belong to the majority spin.", "HSE06 can hold up moments and open a false gap in a compound of a 4d or 5d metal that is really a metal, as many ruthenates and molybdates are.", "The remaining notes are on the crystal's structure and ground state.", "The crystal's relaxation began in space group P-31c with 18 atoms in the primitive cell, and didn't keep that symmetry.", "The gap depends on the magnetic order: on the k-points of the final runs in r²SCAN+U, an order with opposed spins at +2.1 meV per V or Mo atom has a gap about 0.6 eV wider than the given order's."]}, "run_times": {"this_property": ["HSE06 single point with band energies, 3 runs (18 atoms, 32 k-points, bands at 5 k-points, spin-polarised): 47 to 65 s each on 16 vCPUs (AMD EPYC), summing to 2.7 min.", "PBEsol+U single point, 2 runs (18 atoms, 18 k-points, spin-polarised): 9 to 10 s each on 4 vCPUs (AMD EPYC).", "PBEsol+U search for the lowest filling of the orbitals (18 atoms, 18 k-points, spin-polarised, light settings): 1.7 min on 4 vCPUs (AMD EPYC).", "Together these used 52 vCPU-minutes."]}}